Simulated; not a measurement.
{"material": "LaSe on Si(001)", "family": "metallic compounds on silicon and germanium", "design": {"semiconductor": "Si", "face": "(001)", "contact": "LaSe"}, "name": "LaSe on Si(001)", "semiconductor": "Si", "semiconductor_face": "(001)", "contact": "LaSe", "contact_structure": "relaxed from COD 1539378", "contact_space_group": "Fm-3m", "spin": "none, so any magnetic order is left out", "terminating_element": null, "segregated_element": null, "method": "Periodic cells of alternating semiconductor and contact, each with two interfaces and its own orientation of the contact, which takes the strain. The learned potential PET-MAD chose each cell's endings and arrangement. Our DFT code then relaxed all but the semiconductor's middle in r²SCAN (PAW, 480 eV). A barrier joins r²SCAN's Fermi level to the bulk's HSE06 band edges through the electrostatic potential in that middle, with spin–orbit coupling in the valence edge. It and the interface energy are means of the cell's two interfaces. The interface energy is against the bulk semiconductor and the strained contact, whose strain energy is the learned potential's, at the chemical potentials given, which are in the middle of any range that is left free, and against the pure element for any added atoms. That with no reservoir has each cell at the potentials that favour it least, of those that the two crystals allow. A relaxation has settled once its forces are under 0.12 eV/Å and the next step promises under 0.03 eV, or once they are under 0.35 eV/Å and two steps have gained under 0.03 eV.", "check_against_measurements": {"summary": "This method failed its comparison with measurements on such contacts. Against published barriers of 12 compound contacts on Si and Ge, half of them sputtered nitrides and most with one reading, it was 0.30 eV off (root mean square). The difference between two contacts was 0.36 eV off, which is worse than the 0.26 eV of predicting none, and had the right sign in only 7 of 18 pairs that differ by 0.2 eV or more. Three of the nitrides, including the worst miss, had an amorphous layer at the interface, which the calculation lacks, but it fails without them too. SiGe and interface energies are unchecked. So these values are this method's, and aren't known to be a real contact's.", "properties": {}}, "notes": ["every interface is clean and at 0 K; the search lets the outer 3 to 4 Å of each crystal mix, which for a reactive metal can take up most or all of the contact, as that may be only 11 Å thick", "the search is short and can miss the lowest arrangement, and the barriers have no image lowering or band bending", "the k-mesh is shifted to leave out the zone's centre, so states at a band's very edge aren't sampled; a negative barrier means that the Fermi level lies in the band, and its size is rough", "VASP supplied the band edges' small steps from the k-mesh to the true extrema, and the spin–orbit shift"], "caution": "Some of these results are doubtful; see the notes after them.", "electron_barrier_eV": 0.66, "hole_barrier_eV": 0.46, "hse06_band_gap_eV": 1.12, "interface_energy_J_per_m2": 0.88, "interface_energy_with_no_reservoir_J_per_m2": 1.39, "values_are": "means over the cells", "cells_without_a_result": 0, "barrier_standard_error_eV": 0.27, "barrier_standard_error_is": "from these cells' scatter", "chemical_potentials_against_the_elements_eV": {"Si": 0.0, "La": -2.26, "Se": -2.26}, "cells": [{"contact_face": "(100)", "contact_strains_percent": [-0.4, -0.4], "area_angstrom2": 74.0, "formula": "La20Se20Si80", "electron_barrier_eV": 0.93, "hole_barrier_eV": 0.19, "interface_energy_J_per_m2": 0.88, "k_mesh": [4, 4, 1], "largest_force_eV_per_angstrom": 0.052, "relaxation_settled": true, "thickest_mixed_layer_angstrom": 0.0, "contact_atoms": 40, "contact_atoms_over_3.6_angstrom_from_the_semiconductors": 29, "structure_from_the_learned_potential": {"lattice_angstrom": [[3.846, 7.693, 0.0], [-7.693, 3.846, 0.0], [-3.893, -2.003, 38.733]], "species": ["Se", "Se", "Se", "Se", "La", "La", "La", "La", "Si", "Si", "Si", "Si", "Si", "Si", "Si", "Si", "Si", "Si", "Si", "Si", "Si", "Si", "Si", "Si", "Si", "Si", "Si", "Si", "Si", "Si", "Si", "Si", "Si", "Si", "Si", "Si", "Si", "Si", "Si", "Si", "Si", "Si", "Si", "Si", "Si", "Si", "Si", "Si", "Si", "Si", "Si", "Si", "Si", "Si", "Si", "Si", "Si", "Si", "Si", "Si", "Si", "Si", "Si", "Si", "Si", "Si", "Si", "Si", "Si", "Si", "Si", "Si", "Si", "Si", "Si", "Si", "Si", "Si", "Si", "Si", "Si", "Si", "Si", "Si", "Si", "Si", "Si", "Si", "La", "La", "La", "La", "Se", "Se", "Se", "Se", "La", "La", "La", "La", "Se", "Se", "Se", "Se", "La", "La", "La", "La", "Se", "Se", "Se", "Se", "La", "La", "La", "La", "Se", "Se", "Se", "Se"], "cartesian_positions_angstrom": [[1.08, 2.07, -13.409], [-1.037, 7.843, -13.374], [2.671, 6.082, -13.332], [-3.001, 4.02, -13.233], [-3.852, 7.158, -13.02], [-0.123, 4.842, -12.681], [-2.11, 1.154, -12.46], [-5.827, 3.528, -11.486], [-0.083, 2.007, -10.396], [-3.804, 8.929, -10.174], [0.07, 6.553, -10.166], [-3.858, 6.392, -10.119], [-0.027, 9.035, -10.02], [1.96, 5.788, -8.899], [-1.879, 5.905, -8.895], [-5.873, 5.862, -8.941], [-1.876, 1.866, -8.865], [-1.959, 9.477, -8.743], [-1.928, 3.876, -7.599], [-5.764, 3.874, -7.579], [1.838, 3.883, -7.491], [2.018, 7.671, -7.465], [-1.918, 7.643, -7.326], [0.071, 7.684, -6.098], [-3.834, 3.86, -6.185], [-3.91, 7.688, -6.106], [-7.634, 3.848, -6.116], [-0.06, 3.852, -6.133], [0.0, 9.616, -4.76], [-3.846, 5.77, -4.76], [-3.846, 9.616, -4.76], [0.0, 1.923, -4.76], [0.0, 5.77, -4.76], [1.923, 5.77, -3.4], [-1.923, 1.923, -3.4], [-1.923, 5.77, -3.4], [-1.923, 9.616, -3.4], [-5.77, 5.77, -3.4], [1.923, 7.693, -2.04], [-1.923, 3.846, -2.04], [-1.923, 7.693, -2.04], [-5.77, 3.846, -2.04], [-5.77, 7.693, -2.04], [-3.846, 7.693, -0.68], [-7.693, 3.846, -0.68], [0.0, 3.846, -0.68], [0.0, 7.693, -0.68], [-3.846, 3.846, -0.68], [-3.846, 9.616, 0.68], [0.0, 1.923, 0.68], [0.0, 5.77, 0.68], [0.0, 9.616, 0.68], [-3.846, 5.77, 0.68], [-1.923, 5.77, 2.04], [-1.923, 9.616, 2.04], [-5.77, 5.77, 2.04], [1.923, 5.77, 2.04], [-1.923, 1.923, 2.04], [-1.923, 7.693, 3.4], [-5.77, 3.846, 3.4], [-5.77, 7.693, 3.4], [1.923, 7.693, 3.4], [-1.923, 3.846, 3.4], [0.0, 3.846, 4.76], [0.0, 7.693, 4.76], [-3.846, 3.846, 4.76], [-3.846, 7.693, 4.76], [-3.846, 11.539, 4.76], [0.062, 5.769, 6.117], [-0.068, 9.622, 6.132], [-3.78, 5.76, 6.097], [-3.838, 9.629, 6.185], [-0.069, 1.918, 6.104], [-5.77, 5.71, 7.325], [-1.829, 5.737, 7.458], [-2.014, 1.961, 7.487], [1.929, 5.789, 7.59], [-1.936, 9.641, 7.598], [1.876, 3.689, 8.75], [-1.883, 7.625, 8.851], [1.805, 7.792, 8.936], [-1.886, 3.86, 8.898], [-5.737, 3.975, 8.899], [-3.875, 7.09, 10.015], [-0.021, 0.624, 10.127], [-3.781, 4.607, 10.167], [0.035, 3.179, 10.202], [-0.105, 7.784, 10.39], [1.97, 5.566, 11.381], [-2.132, 6.848, 12.447], [-4.02, 2.871, 12.678], [-0.038, 1.373, 13.042], [-3.043, 9.726, 13.249], [-1.284, 4.074, 13.383], [-4.9, 5.831, 13.393], [1.049, 7.788, 13.418], [-4.917, 5.911, 16.326], [-1.105, 4.011, 16.331], [-3.035, 9.742, 16.272], [0.85, 7.813, 16.335], [-0.111, 1.116, 16.273], [-3.993, 2.995, 16.249], [1.791, 4.93, 16.319], [-2.045, 6.889, 16.257], [-3.975, 3.014, 19.383], [-0.124, 1.095, 19.375], [-2.049, 6.867, 19.379], [1.798, 4.941, 19.374], [-3.008, 9.748, 19.378], [0.838, 7.826, 19.375], [-4.932, 5.897, 19.379], [-1.093, 3.979, 19.386], [0.851, 7.81, 22.409], [-3.028, 9.736, 22.476], [-1.095, 4.004, 22.435], [-4.917, 5.905, 22.424], [-2.044, 6.88, 22.513], [1.798, 4.926, 22.429], [-3.982, 2.994, 22.539], [-0.111, 1.106, 22.483]]}, "structure_relaxed_in_r2scan": {"lattice_angstrom": [[3.846, 7.693, 0.0], [-7.693, 3.846, 0.0], [-3.877, -1.995, 38.752]], "species": ["Se", "Se", "Se", "Se", "La", "La", "La", "La", "Si", "Si", "Si", "Si", "Si", "Si", "Si", "Si", "Si", "Si", "Si", "Si", "Si", "Si", "Si", "Si", "Si", "Si", "Si", "Si", "Si", "Si", "Si", "Si", "Si", "Si", "Si", "Si", "Si", "Si", "Si", "Si", "Si", "Si", "Si", "Si", "Si", "Si", "Si", "Si", "Si", "Si", "Si", "Si", "Si", "Si", "Si", "Si", "Si", "Si", "Si", "Si", "Si", "Si", "Si", "Si", "Si", "Si", "Si", "Si", "Si", "Si", "Si", "Si", "Si", "Si", "Si", "Si", "Si", "Si", "Si", "Si", "Si", "Si", "Si", "Si", "Si", "Si", "Si", "Si", "La", "La", "La", "La", "Se", "Se", "Se", "Se", "La", "La", "La", "La", "Se", "Se", "Se", "Se", "La", "La", "La", "La", "Se", "Se", "Se", "Se", "La", "La", "La", "La", "Se", "Se", "Se", "Se"], "cartesian_positions_angstrom": [[1.064, 2.101, -13.413], [-1.045, 7.811, -13.371], [2.614, 6.087, -13.361], [-3.032, 4.02, -13.239], [-3.87, 7.187, -12.932], [-0.156, 4.874, -12.62], [-2.091, 1.162, -12.392], [-5.798, 3.515, -11.432], [-0.081, 2.007, -10.36], [-3.808, 8.904, -10.17], [0.085, 6.562, -10.14], [-3.863, 6.375, -10.095], [-0.024, 9.023, -10.009], [1.969, 5.782, -8.9], [-1.879, 5.89, -8.89], [-5.871, 5.86, -8.912], [-1.879, 1.868, -8.836], [-1.966, 9.47, -8.74], [-1.926, 3.876, -7.584], [-5.768, 3.866, -7.564], [1.838, 3.892, -7.48], [2.022, 7.662, -7.461], [-1.915, 7.633, -7.327], [0.072, 7.681, -6.098], [-3.835, 3.859, -6.178], [-3.909, 7.688, -6.105], [-7.637, 3.847, -6.108], [-0.059, 3.853, -6.124], [0.0, 9.616, -4.76], [-3.846, 5.77, -4.76], [-3.846, 9.616, -4.76], [0.0, 1.923, -4.76], [0.0, 5.77, -4.76], [1.923, 5.77, -3.4], [-1.923, 1.923, -3.4], [-1.923, 5.77, -3.4], [-1.923, 9.616, -3.4], [-5.77, 5.77, -3.4], [1.923, 7.693, -2.04], [-1.923, 3.846, -2.04], [-1.923, 7.693, -2.04], [-5.77, 3.846, -2.04], [-5.77, 7.693, -2.04], [-3.846, 7.693, -0.68], [-7.693, 3.846, -0.68], [0.0, 3.846, -0.68], [0.0, 7.693, -0.68], [-3.846, 3.846, -0.68], [-3.846, 9.616, 0.68], [0.0, 1.923, 0.68], [0.0, 5.77, 0.68], [0.0, 9.616, 0.68], [-3.846, 5.77, 0.68], [-1.923, 5.77, 2.04], [-1.923, 9.616, 2.04], [-5.77, 5.77, 2.04], [1.923, 5.77, 2.04], [-1.923, 1.923, 2.04], [-1.923, 7.693, 3.4], [-5.77, 3.846, 3.4], [-5.77, 7.693, 3.4], [1.923, 7.693, 3.4], [-1.923, 3.846, 3.4], [0.0, 3.846, 4.76], [0.0, 7.693, 4.76], [-3.846, 3.846, 4.76], [-3.846, 7.693, 4.76], [-3.846, 11.539, 4.76], [0.054, 5.769, 6.108], [-0.065, 9.623, 6.125], [-3.777, 5.757, 6.098], [-3.839, 9.629, 6.179], [-0.063, 1.918, 6.102], [-5.764, 5.707, 7.325], [-1.827, 5.733, 7.458], [-2.009, 1.977, 7.474], [1.921, 5.783, 7.568], [-1.934, 9.644, 7.585], [1.866, 3.688, 8.748], [-1.888, 7.632, 8.828], [1.808, 7.795, 8.9], [-1.875, 3.858, 8.903], [-5.733, 3.966, 8.891], [-3.875, 7.084, 10.008], [-0.029, 0.613, 10.097], [-3.764, 4.626, 10.14], [0.033, 3.158, 10.202], [-0.1, 7.787, 10.354], [2.028, 5.582, 11.31], [-2.104, 6.851, 12.381], [-4.037, 2.89, 12.598], [-0.034, 1.416, 12.951], [-3.054, 9.728, 13.246], [-1.342, 4.078, 13.418], [-4.895, 5.794, 13.394], [1.056, 7.815, 13.418], [-4.909, 5.902, 16.306], [-1.108, 4.005, 16.328], [-3.037, 9.741, 16.252], [0.843, 7.816, 16.319], [-0.109, 1.108, 16.265], [-3.997, 2.999, 16.266], [1.791, 4.93, 16.324], [-2.044, 6.887, 16.257], [-3.974, 3.01, 19.394], [-0.126, 1.1, 19.385], [-2.05, 6.864, 19.387], [1.791, 4.94, 19.381], [-3.012, 9.746, 19.379], [0.839, 7.825, 19.377], [-4.936, 5.9, 19.384], [-1.096, 3.983, 19.391], [0.841, 7.814, 22.436], [-3.033, 9.738, 22.507], [-1.1, 4.002, 22.458], [-4.913, 5.901, 22.461], [-2.047, 6.881, 22.515], [1.795, 4.93, 22.436], [-3.989, 3.002, 22.537], [-0.112, 1.102, 22.501]]}}, {"contact_face": "(111)", "contact_strains_percent": [6.9, 2.9], "area_angstrom2": 88.8, "formula": "La25Se20Si96", "electron_barrier_eV": 0.39, "hole_barrier_eV": 0.73, "interface_energy_J_per_m2": 0.88, "k_mesh": [4, 2, 1], "largest_force_eV_per_angstrom": 0.067, "relaxation_settled": true, "thickest_mixed_layer_angstrom": 0.0, "contact_atoms": 45, "contact_atoms_over_3.6_angstrom_from_the_semiconductors": 35, "structure_from_the_learned_potential": {"lattice_angstrom": [[-7.693, 0.0, 0.0], [-3.846, -11.539, 0.0], [-1.829, 3.456, 37.706]], "species": ["Se", "Se", "Se", "Se", "Se", "La", "La", "La", "La", "La", "Si", "Si", "Si", "Si", "Si", "Si", "Si", "Si", "Si", "Si", "Si", "Si", "Si", "Si", "Si", "Si", "Si", "Si", "Si", "Si", "Si", "Si", "Si", "Si", "Si", "Si", "Si", "Si", "Si", "Si", "Si", "Si", "Si", "Si", "Si", "Si", "Si", "Si", "Si", "Si", "Si", "Si", "Si", "Si", "Si", "Si", "Si", "Si", "Si", "Si", "Si", "Si", "Si", "Si", "Si", "Si", "Si", "Si", "Si", "Si", "Si", "Si", "Si", "Si", "Si", "Si", "Si", "Si", "Si", "Si", "Si", "Si", "Si", "Si", "Si", "Si", "Si", "Si", "Si", "Si", "Si", "Si", "Si", "Si", "Si", "Si", "Si", "Si", "Si", "Si", "Si", "Si", "Si", "Si", "Si", "Si", "La", "La", "La", "La", "La", "Se", "Se", "Se", "Se", "Se", "La", "La", "La", "La", "La", "Se", "Se", "Se", "Se", "Se", "La", "La", "La", "La", "La", "Se", "Se", "Se", "Se", "Se", "La", "La", "La", "La", "La"], "cartesian_positions_angstrom": [[-4.817, -9.936, -13.83], [-4.814, -5.426, -13.834], [-8.626, -2.99, -13.818], [-4.779, -0.83, -13.816], [-8.547, -7.681, -13.797], [-2.094, -5.326, -12.249], [-9.791, -10.037, -12.246], [-6.058, -3.15, -12.015], [-2.212, -0.675, -12.011], [-5.88, -7.676, -11.667], [-7.603, -9.886, -10.352], [-7.603, -5.475, -10.352], [-7.593, -1.169, -10.152], [-3.747, -2.662, -10.154], [-3.962, -10.188, -10.033], [-3.963, -5.185, -10.037], [-9.558, -5.677, -8.951], [-9.558, -9.697, -8.948], [-5.698, -1.955, -8.87], [-1.852, -1.883, -8.872], [-5.873, -9.675, -8.776], [-5.873, -5.702, -8.778], [-9.619, -7.687, -7.628], [-5.7, -0.017, -7.499], [-1.854, -3.821, -7.5], [-5.773, -7.688, -7.49], [-1.976, -0.031, -7.406], [-5.823, -3.808, -7.406], [-7.728, -7.692, -6.164], [-7.708, -3.84, -6.066], [-3.816, -7.692, -6.167], [-3.822, -3.83, -6.147], [-3.861, -0.005, -6.066], [0.025, -0.015, -6.147], [-7.693, -5.77, -4.76], [-7.693, -1.923, -4.76], [-3.846, -5.77, -4.76], [-3.846, -1.923, -4.76], [-7.693, -9.616, -4.76], [-3.846, -9.616, -4.76], [-5.77, -9.616, -3.4], [-5.77, -5.77, -3.4], [-9.616, -9.616, -3.4], [-1.923, -5.77, -3.4], [-1.923, -1.923, -3.4], [-5.77, -1.923, -3.4], [-5.77, -7.693, -2.04], [-5.77, -3.846, -2.04], [-9.616, -7.693, -2.04], [-1.923, -3.846, -2.04], [-1.923, 0.0, -2.04], [-5.77, 0.0, -2.04], [0.0, 0.0, -0.68], [-3.846, -7.693, -0.68], [-3.846, 0.0, -0.68], [-7.693, -7.693, -0.68], [-7.693, -3.846, -0.68], [-3.846, -3.846, -0.68], [-3.846, -9.616, 0.68], [-3.846, -5.77, 0.68], [-7.693, -9.616, 0.68], [-7.693, -5.77, 0.68], [-7.693, -1.923, 0.68], [-3.846, -1.923, 0.68], [-5.77, -1.923, 2.04], [-9.616, -9.616, 2.04], [-1.923, -1.923, 2.04], [-5.77, -9.616, 2.04], [-5.77, -5.77, 2.04], [-1.923, -5.77, 2.04], [-5.77, 0.0, 3.4], [-9.616, -7.693, 3.4], [-1.923, 0.0, 3.4], [-5.77, -7.693, 3.4], [-5.77, -3.846, 3.4], [-1.923, -3.846, 3.4], [-3.846, -3.846, 4.76], [-3.846, 0.0, 4.76], [-7.693, -3.846, 4.76], [0.0, 0.0, 4.76], [-3.846, -7.693, 4.76], [-7.693, -7.693, 4.76], [-3.872, -1.924, 6.167], [-7.718, -9.601, 6.147], [-7.661, -1.924, 6.164], [-3.835, -9.61, 6.065], [-3.871, -5.787, 6.148], [-7.68, -5.776, 6.065], [-9.563, -5.812, 7.408], [-5.718, -9.58, 7.407], [-1.919, -1.926, 7.493], [-9.689, -9.603, 7.495], [-5.842, -5.793, 7.497], [-5.764, -1.928, 7.623], [-5.66, -11.476, 8.776], [-1.817, -3.916, 8.776], [-9.686, -7.668, 8.87], [-5.84, -7.728, 8.873], [-9.667, -11.458, 8.946], [-5.822, -3.937, 8.946], [-7.573, -10.966, 10.031], [-3.729, -4.428, 10.034], [-3.943, -6.948, 10.15], [-7.793, -8.446, 10.154], [-3.93, -11.252, 10.346], [-7.779, -4.129, 10.348], [-1.806, -1.915, 11.659], [-9.328, -6.445, 12.002], [-5.478, -8.934, 12.004], [-9.442, -11.098, 12.242], [-5.599, -4.279, 12.243], [-6.837, -1.917, 13.796], [-6.76, -6.608, 13.818], [-2.914, -8.77, 13.82], [-2.877, -4.176, 13.83], [-6.723, -11.205, 13.831], [-4.186, -1.921, 15.509], [-4.174, -11.152, 15.534], [-8.014, -8.855, 15.525], [-4.168, -6.524, 15.526], [-8.021, -4.225, 15.533], [-9.275, -11.156, 17.169], [-5.425, -8.839, 17.161], [-9.27, -6.54, 17.159], [-5.429, -4.221, 17.171], [-1.591, -1.919, 17.156], [-2.832, -4.229, 18.849], [-6.689, -1.917, 18.853], [-6.685, -11.148, 18.853], [-10.529, -8.843, 18.851], [-6.683, -6.536, 18.849], [-4.095, -1.924, 20.535], [-4.098, -11.144, 20.547], [-7.942, -8.846, 20.546], [-4.093, -6.53, 20.536], [-7.931, -4.228, 20.55], [-9.194, -6.533, 22.167], [-5.335, -4.227, 22.191], [-1.503, -1.919, 22.167], [-9.2, -11.161, 22.177], [-5.353, -8.828, 22.177]]}, "structure_relaxed_in_r2scan": {"lattice_angstrom": [[-7.693, 0.0, 0.0], [-3.846, -11.539, 0.0], [-1.822, 3.452, 37.698]], "species": ["Se", "Se", "Se", "Se", "Se", "La", "La", "La", "La", "La", "Si", "Si", "Si", "Si", "Si", "Si", "Si", "Si", "Si", "Si", "Si", "Si", "Si", "Si", "Si", "Si", "Si", "Si", "Si", "Si", "Si", "Si", "Si", "Si", "Si", "Si", "Si", "Si", "Si", "Si", "Si", "Si", "Si", "Si", "Si", "Si", "Si", "Si", "Si", "Si", "Si", "Si", "Si", "Si", "Si", "Si", "Si", "Si", "Si", "Si", "Si", "Si", "Si", "Si", "Si", "Si", "Si", "Si", "Si", "Si", "Si", "Si", "Si", "Si", "Si", "Si", "Si", "Si", "Si", "Si", "Si", "Si", "Si", "Si", "Si", "Si", "Si", "Si", "Si", "Si", "Si", "Si", "Si", "Si", "Si", "Si", "Si", "Si", "Si", "Si", "Si", "Si", "Si", "Si", "Si", "Si", "La", "La", "La", "La", "La", "Se", "Se", "Se", "Se", "Se", "La", "La", "La", "La", "La", "Se", "Se", "Se", "Se", "Se", "La", "La", "La", "La", "La", "Se", "Se", "Se", "Se", "Se", "La", "La", "La", "La", "La"], "cartesian_positions_angstrom": [[-4.81, -9.963, -13.841], [-4.817, -5.409, -13.838], [-8.632, -3.014, -13.847], [-4.784, -0.813, -13.836], [-8.504, -7.683, -13.797], [-2.107, -5.333, -12.272], [-9.795, -10.028, -12.271], [-6.094, -3.145, -12.064], [-2.24, -0.69, -12.062], [-5.966, -7.688, -11.818], [-7.604, -9.926, -10.33], [-7.604, -5.447, -10.332], [-7.616, -1.173, -10.148], [-3.766, -2.668, -10.15], [-3.957, -10.186, -10.039], [-3.955, -5.194, -10.037], [-9.558, -5.687, -8.938], [-9.56, -9.692, -8.939], [-5.716, -1.949, -8.872], [-1.869, -1.892, -8.87], [-5.864, -9.679, -8.776], [-5.863, -5.701, -8.778], [-9.618, -7.69, -7.623], [-5.7, -0.013, -7.498], [-1.853, -3.828, -7.497], [-5.772, -7.69, -7.488], [-1.975, -0.04, -7.413], [-5.822, -3.802, -7.414], [-7.724, -7.692, -6.161], [-7.706, -3.837, -6.065], [-3.819, -7.692, -6.162], [-3.824, -3.829, -6.145], [-3.86, -0.008, -6.065], [0.022, -0.017, -6.145], [-7.693, -5.77, -4.76], [-7.693, -1.923, -4.76], [-3.846, -5.77, -4.76], [-3.846, -1.923, -4.76], [-7.693, -9.616, -4.76], [-3.846, -9.616, -4.76], [-5.77, -9.616, -3.4], [-5.77, -5.77, -3.4], [-9.616, -9.616, -3.4], [-1.923, -5.77, -3.4], [-1.923, -1.923, -3.4], [-5.77, -1.923, -3.4], [-5.77, -7.693, -2.04], [-5.77, -3.846, -2.04], [-9.616, -7.693, -2.04], [-1.923, -3.846, -2.04], [-1.923, 0.0, -2.04], [-5.77, 0.0, -2.04], [0.0, 0.0, -0.68], [-3.846, -7.693, -0.68], [-3.846, 0.0, -0.68], [-7.693, -7.693, -0.68], [-7.693, -3.846, -0.68], [-3.846, -3.846, -0.68], [-3.846, -9.616, 0.68], [-3.846, -5.77, 0.68], [-7.693, -9.616, 0.68], [-7.693, -5.77, 0.68], [-7.693, -1.923, 0.68], [-3.846, -1.923, 0.68], [-5.77, -1.923, 2.04], [-9.616, -9.616, 2.04], [-1.923, -1.923, 2.04], [-5.77, -9.616, 2.04], [-5.77, -5.77, 2.04], [-1.923, -5.77, 2.04], [-5.77, 0.0, 3.4], [-9.616, -7.693, 3.4], [-1.923, 0.0, 3.4], [-5.77, -7.693, 3.4], [-5.77, -3.846, 3.4], [-1.923, -3.846, 3.4], [-3.846, -3.846, 4.76], [-3.846, 0.0, 4.76], [-7.693, -3.846, 4.76], [0.0, 0.0, 4.76], [-3.846, -7.693, 4.76], [-7.693, -7.693, 4.76], [-3.873, -1.923, 6.162], [-7.715, -9.599, 6.144], [-7.661, -1.924, 6.16], [-3.834, -9.608, 6.064], [-3.868, -5.787, 6.146], [-7.68, -5.779, 6.064], [-9.563, -5.814, 7.415], [-5.718, -9.574, 7.413], [-1.92, -1.924, 7.489], [-9.686, -9.602, 7.496], [-5.84, -5.787, 7.497], [-5.768, -1.924, 7.623], [-5.675, -11.474, 8.776], [-1.83, -3.914, 8.778], [-9.67, -7.667, 8.87], [-5.824, -7.723, 8.872], [-9.671, -11.461, 8.94], [-5.827, -3.927, 8.938], [-7.582, -10.969, 10.04], [-3.739, -4.421, 10.037], [-3.926, -6.946, 10.148], [-7.771, -8.441, 10.149], [-3.934, -11.218, 10.329], [-7.782, -4.159, 10.332], [-1.726, -1.914, 11.814], [-9.295, -6.458, 12.063], [-5.451, -8.915, 12.064], [-9.436, -11.111, 12.273], [-5.59, -4.267, 12.274], [-6.884, -1.916, 13.797], [-6.756, -6.587, 13.845], [-2.91, -8.787, 13.837], [-2.878, -4.192, 13.838], [-6.73, -11.176, 13.843], [-4.178, -1.919, 15.476], [-4.191, -11.144, 15.54], [-8.01, -8.862, 15.535], [-4.155, -6.508, 15.533], [-8.033, -4.215, 15.544], [-9.277, -11.162, 17.18], [-5.422, -8.836, 17.186], [-9.26, -6.537, 17.19], [-5.42, -4.22, 17.188], [-1.602, -1.914, 17.181], [-2.834, -4.228, 18.851], [-6.684, -1.919, 18.849], [-6.699, -11.148, 18.845], [-10.53, -8.843, 18.85], [-6.664, -6.539, 18.855], [-4.098, -1.928, 20.51], [-4.104, -11.15, 20.508], [-7.942, -8.85, 20.512], [-4.086, -6.524, 20.519], [-7.916, -4.234, 20.517], [-9.171, -6.543, 22.16], [-5.34, -4.228, 22.222], [-1.484, -1.933, 22.155], [-9.21, -11.179, 22.165], [-5.354, -8.825, 22.165]]}}], "notes_on_the_results": {"notes": ["at hole barriers under 0.25 eV the Fermi level is inside r²SCAN's own valence band, whose holes may hold the barrier up", "the search could add or remove atoms at the chemical potentials given, as if from a reservoir, and the interface energy includes what that gained; had the two crystals been their only source, with pure elements left over, the same cells would give 1.39 J/m², or less if those elements reacted in turn"]}, "run_times": ["structure search with the learned potential PET-MAD, 2 runs (120 to 141 atoms): 301 to 621 s each on 16 vCPUs (AMD EPYC, Intel Xeon).", "r²SCAN relaxation in our DFT code, 2 runs (120 to 141 atoms): 70 to 132 s each on 16 vCPUs (AMD EPYC, Intel Xeon).", "r²SCAN single point in our DFT code (120 atoms): 509 s on 16 vCPUs (AMD EPYC).", "r²SCAN single point in our DFT code (141 atoms): 84 s on 16 vCPUs (AMD EPYC)."]}